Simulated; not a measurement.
{"formula": "Ca2FeAl2Si3O13", "space_group": "P2_1/m", "property": "Bader charges", "method": {"name": "r²SCAN+U (U = 2.5 eV on Fe), with Bader's analysis of the density", "program": "our DFT code", "known_error": "In our tests on over 100 crystals, our DFT code's and VASP's mean charges of an element differed by 0.01 e in the median, and by about 0.3 e at most, in perchlorates, where our DFT code's match a calculation with all the electrons."}, "notes": ["Sites are numbered by element in the order of the structure's list, and are given only where an element's atoms differ by 0.05 e or more.", "A Bader charge is not an oxidation state: in a salt it's usually smaller, and in an alloy it also counts how the atoms share the space.", "Our own script averages the atoms' charges, and gives any maximum of the density on a bond between two like atoms of a non-metal or metalloid to those atoms.", "The remaining notes are on the crystal's structure and ground state.", "In our tests on oxides, the gap in r²SCAN with a U missed measured ones by 0.5 eV on average, and was about as often too wide as too narrow.", "r²SCAN+U can choose the wrong magnetic order, or give one to a crystal that really has none."], "structure": {"cell": {"a": 8.845, "b": 5.673, "c": 10.124, "beta": 114.81}, "sites": [["Ca", "2e", 0.1091, 0.25, 0.3615], ["Ca", "2e", 0.6563, 0.25, 0.0729], ["Fe", "2e", 0.4299, 0.25, 0.7275], ["Al", "2a", 0, 0, 0], ["Al", "2d", 0.5, 0, 0.5], ["Si", "2e", 0.0743, 0.25, 0.7658], ["Si", "2e", 0.3648, 0.25, 0.177], ["Si", "2e", 0.7915, 0.25, 0.4472], ["O", "2e", 0.1648, 0.25, 0.0752], ["O", "2e", 0.2712, 0.25, 0.8127], ["O", "2e", 0.3922, 0.25, 0.3495], ["O", "2e", 0.5687, 0.25, 0.6237], ["O", "2e", 0.829, 0.25, 0.3081], ["O", "2e", 0.8512, 0.25, 0.9649], ["O", "2e", 0.9777, 0.25, 0.5863], ["O", "4f", 0.0068, 0.0217, 0.8218], ["O", "4f", 0.3059, 0.5093, 0.5416], ["O", "4f", 0.455, 0.0215, 0.1411]], "relaxed_in": "r²SCAN+U (U = 2.5 eV on Fe)", "starting_structure": "a calculated one from the Materials Project"}, "values": {"mean_charges_e": {"Ca": 1.65, "Fe": 1.97, "Al": 2.6, "Si": 3.32, "O": -1.57}, "charges_of_unlike_sites_e": {"O1": -1.7, "O2": -1.55, "O3": -1.7, "O4": -1.53, "O5": -1.61, "O6": -1.03, "O7": -1.7, "O8": -1.61, "O9": -1.65, "O10": -1.55}, "mean_basin_volumes_Å3": {"Ca": 11.9, "Fe": 8.0, "Al": 3.1, "Si": 2.8, "O": 14.2}}, "ground_state": {"method": "r²SCAN+U", "program": "our DFT code", "energy_above_hull_meV_per_atom": 58, "magnetic_order": "antiferromagnetic"}, "run_times": {"this_property": ["Our DFT code, r²SCAN+U single point with Bader charges (84 atoms, 48 k-points, spin-polarised): 6.8 min on 16 vCPUs (AMD EPYC)."]}}